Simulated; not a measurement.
{"formula": "BiIrSe", "space_group": "P2_13", "property": "surface energy and band edges", "of": {"face": "(1 1 0)", "termination": "half a plane of Se, with Ir at 1.04 Å beneath it as cut"}, "method": {"name": "r²SCAN on a slab, with HSE06 for the band edges that are marked so", "program": "dft", "known_error": "In our tests on ten faces, ionisation energies were on average 0.4 eV off in HSE06 and 0.8 in r²SCAN, and up to 1.1 and 1.7 too low (MgO), and seven faces' affinities 0.3 and 0.4 eV off on average, and up to 0.9 and 1.2; the surface energy is untested."}, "notes": ["The band edges given are the crystal's own.", "The surface stress is rough: in our test on one face of a metal, it went from 0.8 to 1.9 N/m with the mesh and the thickness.", "The cut leaves half of one plane on each side, and a face that ends in a whole plane can have very different values.", "The cut breaks 7.0 Ir–Se (2.57 Å), 3.5 Bi–Ir (2.70 Å) and 3.5 Bi–Se (2.75 Å) bonds per nm², for the two new faces together.", "The slab is bare and stoichiometric. A learned potential (PET-OMat) chose its cut and starting positions, from which r²SCAN relaxed it, with its middle held. A reconstruction may have been missed.", "The remaining notes are on the crystal's structure and ground state.", "Without spin–orbit coupling, the gap in r²SCAN of a compound of Pb, Bi or Po can be far wider than the real one, as it is in PbTe and Bi₂Te₃.", "With spin–orbit coupling a gap in r²SCAN is usually too narrow, so it needn't be nearer the real one than the gap without."], "caution": "Some of these results are doubtful; see the notes after them.", "values": {"surface_energy_J_per_m2": 1.17, "ionisation_energy_eV": 5.03, "electron_affinity_eV": 4.23, "ionisation_energy_hse06_eV": 5.17, "electron_affinity_hse06_eV": 3.99, "work_function_eV": 4.87, "gap_at_face_eV": 0.0, "tensile_surface_stress_averaged_over_directions_N_per_m": 0.6, "outer_atoms_move_out_from_slab_middle_A": {"Se": -0.16}}, "structure": {"cell": {"a": 6.345}, "sites": [["Bi", "4a", 0.3703, 0.3703, 0.3703], ["Ir", "4a", 0.0132, 0.0132, 0.0132], ["Se", "4a", 0.6208, 0.6208, 0.6208]], "relaxed_in": "r²SCAN", "starting_structure": "a calculated one from the Materials Project", "slab": {"atoms": 60, "thickness_A": 22.4, "surface_cell": {"a": 6.34, "b": 8.97, "gamma": 90.0}}}, "ground_state": {"method": "r²SCAN", "program": "dft", "energy_above_hull_meV_per_atom": 0, "magnetic_order": "none"}, "notes_on_the_results": {"notes": ["The face has states of its own at the Fermi level. Moments or a larger reconstruction could open a gap and lower the energy.", "The band edges in HSE06 rest on its gap for the crystal, of 1.18 eV. In our tests on eight semiconductors of Ru or Ir, HSE06's gaps were 0.3 eV wider than measured on average, and r²SCAN's were the nearer in six.", "HSE06 was run on a mesh that is coarse for a slab with no gap, so its band edges are less sure.", "The values leave out spin–orbit coupling, which takes the crystal's gap from 0.80 to 0.64 eV, and can move both band edges.", "Another cut of this face gives 1.26 J/m²."]}, "run_times": {"this_property": ["The learned potential PET-OMat, first guess at the structure, which DFT may not use (12 atoms): 8 s on 4 vCPUs (AMD EPYC).", "The learned potential PET-OMat, screening and relaxations of candidate slabs, 3 runs (at most 128 atoms): from 55 s (1 face) to 3.7 min (7 faces) on 16 vCPUs (AMD EPYC), summing to 6.5 min.", "r²SCAN relaxation in a fixed cell, 3 runs (cell with vacuum): from 2.2 min (24 atoms, 16 k-points, 5 steps) to 5.7 min (48 atoms, 8 k-points, 7 steps) on 4 vCPUs (AMD EPYC), summing to 11 min.", "r²SCAN relaxation in a fixed cell (36 atoms, 30 k-points, cell with vacuum, 6 steps): 1.8 min on 16 vCPUs (AMD EPYC).", "r²SCAN single point, 6 runs: from 22 s (12 atoms, 150 k-points) to 10 min (36 atoms, 63 k-points, cell with vacuum) on 4 vCPUs, summing to 17 min.", "r²SCAN relaxation in a fixed cell, 6 runs (cell with vacuum): from 68 s (36 atoms, 12 k-points, 9 steps) to 3.6 min (60 atoms, 30 k-points, 7 steps) on 16 vCPUs, summing to 13 min.", "r²SCAN single point, 8 runs (cell with vacuum): from 21 s (36 atoms, 12 k-points) to 2.5 min (60 atoms, 63 k-points) on 16 vCPUs (AMD EPYC), summing to 8.2 min.", "r²SCAN single point, 2 runs: 20 s (24 atoms, 9 k-points, cell with vacuum) and 25 s (12 atoms, 160 k-points) on 4 vCPUs (AMD EPYC).", "r²SCAN single point with band energies, 4 runs (cell with vacuum): from 54 s (36 atoms, 25 k-points, bands at 16 k-points) to 4.3 min (60 atoms, 63 k-points, bands at 16 k-points) on 16 vCPUs (AMD EPYC), summing to 12 min.", "r²SCAN single point with band energies, 2 runs (12 atoms, bands at 1 k-point): 9 s (54 k-points) and 12 s (5×5×5 k-mesh) on 4 vCPUs (AMD EPYC).", "HSE06 single point with band energies (12 atoms, 54 k-points, bands at 4 k-points): 58 s on 16 vCPUs (AMD EPYC).", "HSE06 single point (12 atoms, 54 k-points): 34 s on 16 vCPUs (AMD EPYC).", "HSE06 single point, 4 runs (cell with vacuum): from 57 s (24 atoms, 9 k-points) to 5.6 min (36 atoms, 12 k-points) on 16 vCPUs, summing to 15 min.", "Together these used 18 vCPU-hours.", "These runs were for 4 cuts of its faces together."]}}